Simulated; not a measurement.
{"capacitor": "A film of wurtzite GaN (0001), 8 cation planes thick, at the polar bulk's lattice, between MoO₂-ended SrMoO₃(001) electrodes", "model": "It's a periodic stack at 0 K, which starts as one domain with abrupt, coherent interfaces, though the search may move their outermost anions. One slab of the electrode joins the film's top to the next image's bottom, which shorts the capacitor. The cell's area is 78.9 Å², each plane has 9 of the film's cations, and the electrodes are strained onto it. Unless a change is named, the film starts stoichiometric, in whole bilayers. Polarisation is counted from the flat, layered form's, so it points to the metal-polar face.", "method": "Plane-wave PAW DFT in VASP 6.6.1 at 520 eV, with 3 irreducible k-points, Gaussian smearing of 0.15 eV and no spin. For each face the learned potential PET-MAD proposed structures, from a basin-hopping search of the registry and the outermost atoms' places, at one orientation of the electrode. Where it found several low ones, they were ranked by three DFT steps each, in a film of 6 cation planes whose middle was held as in the bulk. The whole stack's atoms and its third cell vector were then relaxed in r²SCAN+rVV10, with PET-MAD proposing the steps. Every other method is a single point on that structure. A barrier is the distance from the Fermi level to the film's band edge, extrapolated to its outermost cations along the straight line of the electrostatic potential at its middle's atoms, whose slope is the field. In a polar (001) fluorite that line is fitted with a tail from each face, which falls to 31% a plane, so its field is the one that the middle would have without the faces' distortions. r²SCAN+rVV10's edges are those of a crystal that repeats the film's middle, on a Γ-centred mesh and without spin–orbit coupling. Each other method's edges are those, moved by its difference from r²SCAN+rVV10 in the bulk. r²SCAN+rVV10, PBEsol, LDA and RPBE, whose gaps are too small, are each self-consistent in the whole stack. The values with HSE06's edges keep r²SCAN+rVV10's potential and Fermi level in the stack. The polarisation is the Berry phase of the crystal that repeats the middle, and the displacement field adds the electrons' response to the film's field, by PBEsol's optical permittivity. A layer's offset is null where it lacks a fifth or more of the bulk's anions. A contact is a pair within 1.2 times the sum of its covalent radii, and isn't a bond where anions lie between two metals.", "known_errors": "These ideal interfaces miss our marks against measured ones, which are rough, oxidised and full of defects. Our 52 barriers with HSE06's edges are a mean of 0.6 eV (28%) off, counting three that we couldn't calculate as wholly wrong, and their changes between electrodes 0.47 eV (94%), with 71% of signs right. In GaN the Fermi level always came out too near the valence band, by up to 1.2 eV. In our own tests, HSE06 in the whole stack differed from its edges alone by a mean of 0.15 eV, and by up to 0.7 (25%). An electrode twice as thick moved two stacks' barriers by up to 0.07 eV (3%), and Quantum ESPRESSO matched VASP's PBEsol barriers to a mean of 0.01 eV (under 1%). The barriers' changes on switching also miss our mark. Eight are a mean of 0.7 eV (130%) from measured ones, which is worse than guessing no change. SrRuO₃'s screening length on BaTiO₃ is 2.1 and 3.4 times two measured ones. An electrode twice as thick moved two stacks' changes by 0.05 eV (14 and 10%). Faces of nearly the same energy can have very different barriers, and the search can miss a lower one. Between HfO₂, Hf₀.₅Zr₀.₅O₂ and ZrO₂ on one electrode, beyond the usual shift between those films, 30% of the barriers differed by over 0.25 eV (14% of their mean), and the worst by 2.5 eV, which can reverse the change on switching. So such a difference may come from the face that was found, and not from the film or electrode.", "numerical_checks": "The relaxation took 9 DFT points, and left a largest force of 0.050 eV/Å. A single point with spin ended with moments of up to 1.42 µB, on Mo, and an energy 0.942 eV a cell lower. A finer k-mesh moves PBEsol's barriers by up to 0.020 eV (1.1% of its gap), and the voltage across the film from -1.079 to -1.082 V (by 0%). Spin moves r²SCAN+rVV10's barriers by up to 0.071 eV (3.0% of its gap), and the voltage across the film from -1.203 to -1.217 V (by 1%).", "doubts": ["Some of these results are doubtful; see the notes after them."], "the_film's_bulk": {"lattice": "stress-free", "atoms_in_its_cell": 4, "that_cell's_r²SCAN+rVV10_edges_A": [3.181, 3.181, 5.181], "angles_deg": [90.0, 90.0, 120.0], "gaps_eV": {"r²SCAN+rVV10": 2.32, "PBEsol": 1.91, "LDA": 1.96, "RPBE": 2.01, "TASK": 3.0, "HSE06": 3.25}, "the_polar_phase's_r²SCAN+rVV10_polarisation_across_the_film_uC_per_cm2": 133.9, "its_PBEsol_optical_permittivity": 5.9}, "the_electrodes": {"crystal": "cubic perovskite SrMoO₃", "face": "MoO₂-ended SrMoO₃(001)", "r²SCAN+rVV10_bulk_a_b_c_A": [3.982, 3.982, 3.982], "principal_strains_to_fit_the_film_percent": [1.7, -2.1], "atomic_planes": 7, "atoms_in_its_first_plane": {"O": 10, "Mo": 5}}, "on_switching": {"about": "The downward state is the upward one inverted. Each polarity has its own lowest interfaces, so these include any change in their bonding or registry, which a real electrode may not follow. The effective screening length is ε₀ times the barrier's change over the displacement field's, and is negative where that bonding outweighs the imperfect screening.", "either_electrode": {"electron_barrier_with_the_polarisation_pointing_away_less_towards_it_eV": {"r²SCAN+rVV10": 1.2, "PBEsol": 1.08, "LDA": 1.09, "RPBE": 1.13, "the_methods_agree_in_sign": "yes", "PBEsol_on_a_finer_k-mesh": 1.08, "r²SCAN+rVV10_with_spin": 1.22}, "r²SCAN+rVV10_effective_screening_length_A": 0.042}}, "polarised_upwards": {"outcome": "It stays polar, with 98% of the bulk's polarisation across its middle.", "between_the_outermost_cation_planes_A": 18.1, "barriers_at_the_bottom_and_top_eV": {"HSE06's edges on r²SCAN+rVV10's line-up": {"for_electrons": [1.86, 0.65], "for_holes": [1.42, 2.62]}, "r²SCAN+rVV10": {"for_electrons": [1.48, 0.28], "for_holes": [0.85, 2.06]}, "PBEsol": {"for_electrons": [1.19, 0.11], "for_holes": [0.74, 1.82]}, "LDA": {"for_electrons": [1.25, 0.16], "for_holes": [0.74, 1.83]}, "RPBE": {"for_electrons": [1.28, 0.15], "for_holes": [0.76, 1.88]}, "PBEsol_on_a_finer_k-mesh": {"for_electrons": [1.17, 0.09], "for_holes": [0.76, 1.84]}, "r²SCAN+rVV10_with_spin": {"for_electrons": [1.55, 0.34], "for_holes": [0.78, 2.0]}}, "upward_field_in_the_film_MV_per_cm": {"r²SCAN+rVV10": -6.6, "PBEsol": -6.0, "LDA": -6.0, "RPBE": -6.2}, "r²SCAN+rVV10_in_the_middle": {"upward_polarisation_of_its_structure_at_no_field_uC_per_cm2": 130.7, "upward_displacement_field_uC_per_cm2": 127.2, "strain_across_the_film_percent": -0.3}, "r²SCAN+rVV10_cation_planes_from_the_bottom": {"height_A": [0.0, 2.58, 5.17, 7.75, 10.34, 12.92, 15.5, 18.1], "cations'_offset_above_their_layer's_anions_A": [0.62, 0.61, 0.62, 0.62, 0.62, 0.62, 0.62, 0.63], "that_offset_in_the_bulk_A": [0.64, 0.64, 0.64, 0.64, 0.64, 0.64, 0.64, 0.64], "states_at_the_Fermi_level_per_eV_and_cation": [0.03, 0.0022, 0.00035, 0.00011, 0.00023, 0.00093, 0.0066, 0.037], "cations'_mean_Bader_charge_e": [1.6, 1.62, 1.62, 1.62, 1.62, 1.62, 1.62, 1.44]}, "r²SCAN+rVV10_interfaces": {"bottom": {"outermost_cations_to_the_electrode's_first_plane_A": 2.78, "that_plane's_buckling_A": 0.57, "outermost_non-metals'_heights_beyond_those_cations_A": {"N": [0.46, 0.47, 0.57, 0.59, 0.63, 0.66, 0.68, 0.75, 0.75]}, "contacts_from_the_film_to_the_electrode": [{"pair": "N–Mo", "per_nm2": 8.9, "shortest_and_mean_A": [1.9, 2.19]}, {"pair": "Ga–Mo", "per_nm2": 11.4, "shortest_and_mean_A": [2.83, 3.1]}], "Bader_charge_of_the_electrode's_nearer_half_e_per_nm2": 2.52, "outermost_non-metals'_mean_Bader_charges_e": {"N": -1.47}, "search": "PET-MAD relaxed 192 structures, and DFT tried 4. In J/m² over the chosen one they had 0.00, 0.00, 0.00, 0.03 in r²SCAN+rVV10, roughly, and -0.00, 0.00, 0.00, 0.04 on PET-MAD."}, "top": {"outermost_cations_to_the_electrode's_first_plane_A": 2.27, "that_plane's_buckling_A": 0.77, "outermost_non-metals'_heights_beyond_those_cations_A": {"N": [-0.71, -0.71, -0.65, -0.64, -0.63, -0.63, -0.61, -0.6, -0.45]}, "contacts_from_the_film_to_the_electrode": [{"pair": "Ga–O", "per_nm2": 5.1, "shortest_and_mean_A": [1.93, 1.95]}, {"pair": "Ga–Mo", "per_nm2": 16.5, "shortest_and_mean_A": [2.53, 2.93]}, {"pair": "N–Mo", "per_nm2": 1.3, "shortest_and_mean_A": [2.65, 2.65]}], "Bader_charge_of_the_electrode's_nearer_half_e_per_nm2": -2.4, "outermost_non-metals'_mean_Bader_charges_e": {"N": -1.59}, "search": "PET-MAD relaxed 192 structures, and DFT tried 4. In J/m² over the chosen one they had 0.00, 0.04, 0.02, 0.04 in r²SCAN+rVV10, roughly, and 0.00, 0.00, 0.02, 0.03 on PET-MAD."}}, "r²SCAN+rVV10_structure": {"formula": "N72Ga72O55Mo20Sr15", "cell_A": [[0.0, 5.51, 0.0], [-14.316, 2.755, 0.0], [0.638, 1.894, 34.948]], "only_these_atoms_are_printed": "those from 0.7 Å inside the outermost cations' planes to 3.7 Å outside", "atoms_x_y_z_A": "O -7.15 5.02 -3.01; O -7.15 2.26 -2.99; O -12.92 5.06 -2.92; O -12.93 7.74 -2.89; O -1.41 2.29 -2.85; O -1.41 5.00 -2.85; O -4.31 5.01 -2.83; O -4.29 2.29 -2.81; O -9.99 5.05 -2.80; O -9.99 2.24 -2.77; Mo -5.73 3.64 -2.72; Mo -8.56 6.40 -2.71; Mo 0.00 3.64 -2.58; Mo -11.36 3.63 -2.46; Mo -2.94 0.88 -2.44; N -6.29 3.64 -0.75; N -8.02 6.40 -0.75; N -14.31 6.38 -0.68; N -12.58 3.65 -0.66; N -1.73 0.89 -0.63; N -4.59 0.90 -0.59; N -9.71 3.66 -0.57; N -3.16 3.67 -0.47; N -11.15 6.43 -0.46; Ga -6.28 5.55 -0.17; Ga -8.03 2.80 -0.16; Ga -14.31 2.84 -0.15; Ga -4.68 2.71 0.01; Ga -12.63 5.46 0.02; Ga -9.63 5.46 0.02; Ga -1.68 2.71 0.03; Ga -11.13 2.64 0.20; Ga -3.19 5.39 0.21; N -3.15 5.45 17.44; N -12.74 5.45 17.45; N -14.30 8.15 17.47; N -1.60 2.64 17.47; N -11.10 2.74 17.49; N -4.80 2.74 17.49; N -7.95 2.84 17.64; Ga -1.57 0.81 18.04; Ga -0.02 3.56 18.04; Ga -7.95 6.45 18.09; Ga -12.69 3.63 18.11; Ga -4.78 6.38 18.11; Ga -6.30 3.78 18.11; Ga -9.60 3.78 18.12; Ga -11.11 6.38 18.12; Ga -3.21 3.63 18.13; O -1.10 1.05 19.94; O -0.50 3.82 19.95; O -6.41 4.05 20.02; O -9.49 4.04 20.03; Mo -7.95 2.61 20.28; Mo -13.69 2.73 20.32; Mo -2.22 2.74 20.33; Mo -4.97 5.61 20.51; Mo -10.94 5.61 20.52; O -6.47 1.33 20.53; O -9.44 6.84 20.57; O -3.68 1.51 20.61; O -12.36 4.32 20.61; O -12.23 7.02 20.61; O -3.55 4.30 20.71"}}, "notes_on_the_results": {"doubts": ["In this stack, in r²SCAN+rVV10 a band edge at a face is within 0.3 eV of the Fermi level or past it, so carriers may spill into the film and screen it more than they would with the true gap."]}, "run_times": ["r²SCAN+rVV10 relaxation of the film's bulk crystal in VASP (4 atoms): 376 s on 32 vCPUs (AMD EPYC).", "r²SCAN+rVV10, PBEsol, LDA, RPBE, TASK band edges of the film's bulk crystal in VASP (4 atoms): 32 s on 32 vCPUs (AMD EPYC).", "HSE06 band edges of the film's bulk crystal in VASP (4 atoms): 191 s on 32 vCPUs (AMD EPYC).", "r²SCAN+rVV10 Berry phases and PBEsol optical permittivity of the film's bulk crystal in VASP (4 atoms): 230 s on 32 vCPUs (AMD EPYC).", "r²SCAN+rVV10 relaxation of an electrode's bulk crystal in VASP (5 atoms): 350 s on 16 vCPUs (AMD EPYC).", "search for an interface's structure with the learned potential PET-MAD, 2 runs (162 atoms): 766 to 1,270 s each on 32 vCPUs (Intel Xeon).", "first relaxation of a capacitor with the learned potential PET-MAD, 8 runs (198 to 234 atoms): 22 to 57 s each on 8 vCPUs (AMD EPYC, Intel Xeon).", "r²SCAN+rVV10 relaxation of a capacitor in VASP, with steps from PET-MAD, 9 runs (198 to 234 atoms): 3,719 to 14,630 s each on 32 vCPUs (AMD EPYC, Intel Xeon).", "r²SCAN+rVV10 single point of a capacitor in VASP, with Bader charges by critic2 (234 atoms): 4,073 s on 32 vCPUs (AMD EPYC).", "PBEsol, LDA, RPBE single points of a capacitor in VASP (234 atoms): 3,689 s on 32 vCPUs (Intel Xeon).", "PBEsol single point of a capacitor in VASP (234 atoms): 3,336 s on 32 vCPUs (AMD EPYC).", "r²SCAN+rVV10 single point of a capacitor with spin in VASP (234 atoms): 6,856 s on 32 vCPUs (Intel Xeon).", "single points of a capacitor in VASP, with no result: 4,765 s on 32 vCPUs (AMD EPYC).", "r²SCAN+rVV10 band edges and Berry phase of a crystal that repeats the film's middle in VASP (4 atoms): 31 s on 32 vCPUs (Intel Xeon)."]}